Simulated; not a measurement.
{"formula": "FeNi3Pd", "space_group": "P-1", "property": "orbital make-up of the electronic states", "method": {"name": "r²SCAN, with Löwdin's projections of the states", "program": "our DFT code", "known_error": "In our tests on 61 crystals, our DFT code and VASP agreed within 0.05 eV on a centre and 1 point on a share nine times in ten, but another choice of orbitals often changes a share by 10 to 60% of itself, and typically moves a centre by 0.1 eV, or by 0.3 for an early metal's d and 0.7 for a metal's p."}, "notes": ["Our DFT code projects the states on free atoms' orbitals, made orthogonal by Löwdin's method, and our own script averages over energy, so counts and shares are approximate.", "A shell's centre is the mean energy of the middle 80% of its filled states, over all its element's atoms, and its marks are the means around their 10% and 90% points. Its count includes its share of the bonds, so a formally empty shell has one too.", "Energies are from the Fermi level, and states are counted down to −12 eV. A shell may have gaps between its marks, so its centre is a mean and needn't be a level. Weight in a distant band can pull a mark far out, and the centre too.", "Densities of states are of both spins, and are converged to about 5%, except beside narrow peaks and in dips. Those at the Fermi level are averaged over about 0.1 eV, so beside a steep edge they take in its tail.", "The rest of the states lies in shells that aren't named, such as most elements' outer s, or in no orbital, as between the atoms. Most metals' empty p shells aren't projected on, so their neighbours' counts and shares take in part of that weight.", "The remaining notes are on the crystal's structure and ground state.", "r²SCAN puts the magnetic metals Cr, Fe and Co too low in energy beside many of their compounds, so one that has been made can seem unstable, most of all where that element is among its competing phases.", "r²SCAN can give a metal moments that are too large, or that the real one lacks, and can choose the wrong order."], "values": {"filled_shells": {"Fe 3d": {"electrons_per_atom": 6.6, "centre_eV": -3.59, "lower_mark_eV": -5.4, "upper_mark_eV": -1.2}, "Ni 3d": {"electrons_per_atom": 8.8, "centre_eV": -2.19, "lower_mark_eV": -4.2, "upper_mark_eV": -0.8}, "Pd 4d": {"electrons_per_atom": 9.3, "centre_eV": -3.65, "lower_mark_eV": -5.6, "upper_mark_eV": -1.2}}, "states_at_the_fermi_level_per_eV_per_atom": 0.67, "mean_states_per_eV_per_atom_in_ranges_from_the_fermi_level": {"−1.5 to 0 eV": 1.5, "−0.3 to 0 eV": 0.7, "0 to 0.3 eV": 0.78, "0 to 1.5 eV": 0.84}, "shares_at_the_fermi_level_percent": {"Ni 3d": 63, "Pd 4d": 12, "Fe 3d": 11, "the rest": 15}, "states_at_the_fermi_level_per_eV_per_atom_of_its_element": {"Fe 3d": 0.35, "Ni 3d": 0.7, "Pd 4d": 0.39}}, "structure": {"cell": {"a": 4.411, "b": 5.165, "c": 5.653, "alpha": 76.83, "beta": 75.74, "gamma": 73.37}, "sites": [["Fe", "2i", 0.2189, 0.2931, 0.587], ["Ni", "2i", 0.199, 0.7982, 0.5913], ["Ni", "2i", 0.4038, 0.5944, 0.2103], ["Ni", "2i", 0.4064, 0.0942, 0.2101], ["Pd", "1a", 0, 0, 0], ["Pd", "1c", 0, 0.5, 0]], "relaxed_in": "r²SCAN", "starting_structure": "a calculated one from the Alexandria database"}, "ground_state": {"method": "r²SCAN", "program": "our DFT code", "energy_above_hull_meV_per_atom": 73, "magnetic_order": "ferromagnetic"}, "notes_on_the_results": {"notes": ["Within 1.5 eV of the Fermi level the density of states, per eV and atom and averaged over about 0.1 eV, is highest (2.70) at −1.45 eV. Within 1.5 eV of the Fermi level it is lowest (0.62) at the upper end of that range."]}, "run_times": {"this_property": ["Our DFT code, r²SCAN single point with density of states (10 atoms, 441 k-points, 2,688-point k-mesh for the density of states, spin-polarised): 2.6 min on 16 vCPUs (AMD EPYC)."]}}